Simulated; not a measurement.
{"formula": "Sc2Te3", "space_group": "Fddd", "property": "a calculation that gave no result", "of": {"calculation": "the electrons' response", "settings": {"functional": "hse06"}}, "method": {"name": "the electrons' response in HSE06, for the crystal as relaxed in r²SCAN+rVV10", "program": "dft"}, "notes": ["The remaining notes are on the crystal's structure and ground state.", "With spin–orbit coupling a gap in r²SCAN+rVV10 is usually too narrow, so it needn't be nearer the real one than the gap without."], "caution": "The crystal's structure or ground state is in some doubt; see the notes after the results.", "structure": {"origin_choice": 2, "cell": {"a": 8.254, "b": 11.663, "c": 24.683}, "sites": [["Sc", "16g", 0.125, 0.125, 0.0429], ["Sc", "16g", 0.125, 0.125, 0.3746], ["Te", "16e", 0.378, 0.125, 0.125], ["Te", "32h", 0.1247, 0.375, 0.5419]], "relaxed_in": "r²SCAN+rVV10", "starting_structure": "a measured one from the Crystallography Open Database"}, "ground_state": {"method": "r²SCAN+rVV10", "program": "dft", "energy_above_hull_meV_per_atom": 0, "magnetic_order": "none"}, "notes_on_the_results": {"notes": ["The electrons, or their response, did not reach self-consistency.", "The remaining notes are on the crystal's structure and ground state.", "In r²SCAN+rVV10, a gap as narrow as this crystal's is often half the real one, or less."]}, "run_times": {"this_calculation": ["HSE06 single point (20 atoms, 15 k-points): 2.8 min on 16 vCPUs (AMD EPYC).", "HSE06 DFPT permittivity and Born charges with their ground state, with its SCF unconverged, 2 runs (20 atoms, 15 k-points): 28 s to 3.1 min each on 16 vCPUs (AMD EPYC).", "Together these used 1.7 vCPU-hours."]}}